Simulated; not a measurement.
{"formula": "MgIn2HfO6", "space_group": "R3", "property": "band gap under pressure", "method": {"name": "r²SCAN, from cells of slightly less and more volume with the shape and atoms relaxed, at 0 K", "program": "dft", "known_error": "In our tests of r²SCAN on nine mostly stiff crystals without moments, the gap's dE/d ln V was on average 1.0 eV from the measured one and its dE/dP 7 meV per GPa, though a soft crystal's error per GPa can be many times that."}, "notes": ["The slopes leave out spin–orbit coupling, which can change them.", "The remaining notes are on the crystal's structure and ground state.", "The gap in r²SCAN is typically 20 to 30% too narrow, by our tests."], "structure": {"cell": {"a": 5.39, "c": 14.407}, "sites": [["Mg", "3a", 0, 0, 0], ["In", "3a", 0, 0, 0.2149], ["In", "3a", 0, 0, 0.7115], ["Hf", "3a", 0, 0, 0.5001], ["O", "9b", 0.0167, 0.7124, 0.6015], ["O", "9b", 0.0225, 0.3748, 0.7693]], "relaxed_in": "r²SCAN", "starting_structure": "a calculated one from the Alexandria database"}, "values": {"gap_slope_with_pressure_meV_per_GPa": 31.7, "gap_slope_with_log_volume_eV": -5.24, "least_direct_gap_slope_with_log_volume_eV": -5.26, "hydrostatic_bulk_modulus_GPa": 165}, "ground_state": {"method": "r²SCAN", "program": "dft", "energy_above_hull_meV_per_atom": 59, "band_gap_eV": 3.24, "band_gap_with_spin_orbit_eV": 3.24, "magnetic_order": "none"}, "notes_on_the_results": {"notes": ["With 2% less and more volume (steps of 0.02 in ln V), and the shape and atoms relaxed, the pressure changes by +3.44 and −3.17 GPa, which is a bulk modulus of 165 GPa. Each 1% of volume changes a by 0.27% and c by 0.46%.", "The r²SCAN gap changes by +104 meV when squeezed and by −106 meV when stretched, so dE/d ln V is −5.24 eV and dE/dP is 31.7 meV per GPa.", "The least direct gap changes by +104 meV when squeezed and by −107 meV when stretched, so its dE/d ln V is −5.26 eV and its dE/dP is 31.9 meV per GPa."]}, "run_times": {"this_property": ["r²SCAN relaxation in a fixed cell, 5 runs (10 atoms, 7×7×7 k-mesh): from 12 s (3 steps) to 18 s (5 steps) on 16 vCPUs (AMD EPYC), summing to 68 s.", "r²SCAN single point with band energies, 3 runs (10 atoms, 98 k-points): from 11 s to 14 s (both of those: bands at 53 k-points) on 4 vCPUs (AMD EPYC), summing to 39 s.", "Together these used 21 vCPU-minutes."]}}